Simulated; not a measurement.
{"formula": "VNi2Pt2", "space_group": "C2/m", "property": "plasma frequency and Fermi velocity", "method": {"name": "r²SCAN", "program": "The DFT code and BoltzTraP2 26.3.1", "known_error": "In our tests on 28 metals, its plasma frequencies missed the measured ones by 13% in the median and were mostly too high, most of all in the magnets Fe and FeSn, at 1.7 and 2.6 times the measured."}, "notes": ["BoltzTraP2 interpolated the bands from 2380 irreducible k-points. The sums over the Fermi surface are at 300 K, without spin–orbit coupling. The plasma frequency is Drude's, unscreened. All electrons are taken to have one mean free path λ, which isn't calculated. Correlations that make electrons heavier are left out.", "These are the figures of the magnetic order that is given, and can change much with that order."], "caution": "The crystal's structure or ground state is in some doubt; see the notes after the results.", "structure": {"cell": {"a": 8.368, "b": 3.678, "c": 5.855, "beta": 134.2}, "sites": [["V", "2a", 0, 0, 0], ["Ni", "4i", 0.2021, 0, 0.8136], ["Pt", "4i", 0.4076, 0, 0.6149]], "relaxed_in": "r²SCAN", "starting_structure": "a calculated one from the Alexandria database"}, "values": {"plasma_frequency_eV": 3.65, "rms_fermi_velocity_1e5_m_per_s": 2.53, "resistivity_times_mean_free_path_1e-16_ohm_m2": 10.8, "lowest_plasma_frequency_eV": 3.25, "highest_plasma_frequency_eV": 3.86, "resistivity_times_mean_free_path_along_best_axis_1e-16_ohm_m2": 9.76, "resistivity_times_mean_free_path_along_worst_axis_1e-16_ohm_m2": 13.2, "spin_polarisation_of_current_percent": 15}, "ground_state": {"method": "r²SCAN", "program": "dft", "energy_above_hull_meV_per_atom": 68, "magnetic_order": "ferrimagnetic"}, "notes_on_the_results": {"notes": ["The plasma frequency is 3.86 eV at 12° from a, 3.82 along b and 3.25 at 12° from the normal to the ab plane, with a root mean square of 3.65.", "The resistivity times λ is 9.76 × 10⁻¹⁶ Ω m² along b, 10.1 at 18° from a and 13.2 at 18° from the normal to the ab plane, with a harmonic mean of 10.8.", "The mean plasma frequency is 2.77 eV for the majority spin and 2.38 eV for the minority spin, which add in squares. In these sums the two spins have 0.27 and 0.76 states per eV and atom, with root-mean-square velocities of 3.75 and 1.92 × 10⁵ m/s. With one relaxation time, the current's spin polarisation is 15%, in favour of the majority spin.", "The remaining notes are on the crystal's structure and ground state.", "DFT often gives a metal weak moments that the real one lacks, so this one's may not be real."]}, "run_times": {"this_property": ["r²SCAN single point with band energies, 7 runs (5 atoms, 1,296 k-points, spin-polarised): from 18 s (bands at 328 k-points) to 31 s (bands at 793 k-points) on 16 vCPUs (AMD EPYC), summing to 2.7 min.", "BoltzTraP2, band interpolation and Boltzmann transport, 3 runs (5 atoms, 10 bands): from 10 s (328 irreducible k-points) to 28 s (2,380 irreducible k-points) on 4 vCPUs, summing to 49 s.", "Together these used 46 vCPU-minutes."]}}